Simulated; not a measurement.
{"formula": "BaCa2MgNi", "space_group": "P4/mmm", "property": "orbital make-up of the electronic states", "method": {"name": "r²SCAN, with Löwdin's projections of the states", "program": "our DFT code", "known_error": "In our tests on 61 crystals, our DFT code and VASP agreed within 0.05 eV on a centre and 1 point on a share nine times in ten, but another choice of orbitals often changes a share by 10 to 60% of itself, and typically moves a centre by 0.1 eV, or by 0.3 for an early metal's d and 0.7 for a metal's p."}, "notes": ["Our DFT code projects the states on free atoms' orbitals, made orthogonal by Löwdin's method, and our own script averages over energy, so counts and shares are approximate.", "The remaining notes are on the crystal's structure and ground state.", "r²SCAN can give a metal moments that are too large, or that the real one lacks, and can choose the wrong order."], "caution": "Some of these results are doubtful; see the notes after them.", "values": {"filled_shells": null, "shares_at_the_fermi_level_percent": null}, "structure": {"cell": {"a": 5.526, "c": 5.343}, "sites": [["Ba", "1a", 0, 0, 0], ["Ca", "2e", 0, 0.5, 0.5], ["Mg", "1c", 0.5, 0.5, 0], ["Ni", "1d", 0.5, 0.5, 0.5]], "relaxed_in": "r²SCAN", "starting_structure": "a calculated one from the Alexandria database"}, "ground_state": {"method": "r²SCAN", "program": "our DFT code", "energy_above_hull_meV_per_atom": 84, "magnetic_order": "ferromagnetic"}, "notes_on_the_results": {"notes": ["A run for this analysis departs from the ground state's: a moment differs by 0.37 μB. So one of the two isn't converged, or they are in different states. For that reason its figures, which follow, don't count as the crystal's values. Filled states per atom, of the shells that this analysis covers, with their centre, and in brackets their mean energies around the 10% and the 90% mark: Ba 5p, 6.0 electrons at −14.44 eV (−14.46 to −14.41); Ni 3d, 9.2 electrons at −1.46 eV (−1.67 to −1.19). Energies are from the Fermi level, and states are counted down to −12 eV, or −17 for Ba 5p. A shell may have gaps between its marks, and a little weight in a distant band can pull either one far out.", "A run for this analysis departs from the ground state's: a moment differs by 0.37 μB. So one of the two isn't converged, or they are in different states. For that reason its figures, which follow, don't count as the crystal's values. States at the Fermi level, per eV and per atom of each element: Ba 5d 1.049, Ca 3d 0.336 and Ni 3d 0.218. So the states there are 40% Ba 5d, 26% Ca 3d, 8% Ni 3d and 26% in other orbitals. The d shells of Ba and Ca are wide enough to take in part of their neighbours' states, so their shares can be too high. All the states, of both spins, per eV and atom: 0.526 at the Fermi level. Below it they average 0.997 over 0.3 eV and 1.296 over 1.5 eV, and above it 0.751 and 0.844. Averaged over about 0.1 eV, the curve that gives those means has 0.930 at its own Fermi level, so the figures at the Fermi level depend much on how the states are smeared and sampled. Within 1.5 eV of the Fermi level, and averaged over about 0.1 eV, that density is highest (5.42) at the lower end of that range. It is lowest (0.43) at +0.55 eV."]}, "run_times": {"this_property": ["Our DFT code, r²SCAN single point with density of states, 8 runs (5 atoms, 12×12×12 k-mesh for the density of states, spin-polarised): from 31 s to 60 s (both of those: 10×10×10 k-mesh) on 16 vCPUs, summing to 5.9 min.", "Of these, the runs added for the analysis of the shells (methods run: r²SCAN) used 44 vCPU-minutes.", "Of these, the runs added for the analysis of the Fermi level (methods run: r²SCAN) used 50 vCPU-minutes.", "A calculation may also rest on runs that weren't added for it."]}}